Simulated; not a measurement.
{"formula": "K2Fe2(SO4)3", "space_group": "P2_12_12_1", "property": "magnetic ground state among collinear orders", "method": {"name": "r²SCAN+U (U = 2.5 eV on Fe)", "program": "dft", "known_error": "On oxides and halides with a U in our tests, it told rightly whether a magnet has a net moment or is an antiferromagnet in 158 of 184, missed measured ordered moments by 0.3 μB on average, and gave an order to 10 of 11 that really have none. Its competing phases and elements may have used any of our builds. Put on one zero, their energies agreed within 0.13 meV per atom in nine of ten, but about one magnetic run in fifty ended in another state."}, "notes": ["The moments are spins alone, and a site's is that within a sphere whose radius is about 0.4 of its atom's shortest bond.", "A label such as Fe2 counts that element's sites, in the structure's order.", "In our tests on oxides, the gap in r²SCAN with a U missed measured ones by 0.5 eV on average, and was about as often too wide as too narrow.", "With a U, an order of the d orbitals can distort a crystal far more than it really does."], "caution": "Some of these results are doubtful; see the notes after them.", "structure": {"cell": {"a": 9.941, "b": 10.013, "c": 10.05}, "sites": [["K", "4a", 0.0607, 0.0406, 0.0531], ["K", "4a", 0.1971, 0.3311, 0.6854], ["Fe", "4a", 0.0752, 0.8924, 0.4012], ["Fe", "4a", 0.1578, 0.6887, 0.8421], ["S", "4a", 0.0305, 0.2164, 0.3735], ["S", "4a", 0.1312, 0.9988, 0.7066], ["S", "4a", 0.2391, 0.3823, 0.0108], ["O", "4a", 0.0076, 0.5801, 0.1684], ["O", "4a", 0.0162, 0.3102, 0.2615], ["O", "4a", 0.0269, 0.1038, 0.7027], ["O", "4a", 0.0593, 0.7628, 0.0191], ["O", "4a", 0.0793, 0.8839, 0.7826], ["O", "4a", 0.1034, 0.3228, 0.9962], ["O", "4a", 0.1641, 0.6992, 0.4336], ["O", "4a", 0.168, 0.9567, 0.5696], ["O", "4a", 0.1722, 0.2185, 0.4194], ["O", "4a", 0.2193, 0.6092, 0.6517], ["O", "4a", 0.2422, 0.5187, 0.9539], ["O", "4a", 0.2477, 0.9441, 0.2687]], "relaxed_in": "r²SCAN+U (U = 2.5 eV on Fe)", "starting_structure": "a measured one from the Crystallography Open Database"}, "values": {"magnetic_order": "antiferromagnetic", "kind_of_order_is_decided_in_this_method": false, "net_moment_μB_per_formula_unit": 0.0, "site_moments_μB": {"Fe2": [3.49, -3.49], "Fe1": [3.46, -3.46]}, "list_of_orders": [{"order": "the ground state's order (spins opposed in none of the Fe1–Fe2 pairs at 4.56 Å, all at 4.88 Å and none of the Fe2–Fe2 pairs at 6.02 Å)", "energy_meV_per_magnetic_atom": -2.7}, {"order": "spins opposed in half of the Fe1–Fe2 pairs at 4.56 Å, half at 4.88 Å and all of the Fe2–Fe2 pairs at 6.02 Å", "energy_meV_per_magnetic_atom": -2.2}, {"order": "spins opposed in 1/4 of the Fe1–Fe2 pairs at 4.56 Å, 3/4 at 4.88 Å and half of the Fe2–Fe2 pairs at 6.02 Å", "energy_meV_per_magnetic_atom": -2.2}, {"order": "spins opposed in all of the Fe1–Fe2 pairs at 4.56 Å, none at 4.88 Å and none of the Fe2–Fe2 pairs at 6.02 Å", "energy_meV_per_magnetic_atom": -2.2}, {"order": "parallel spins", "energy_meV_per_magnetic_atom": 0}]}, "ground_state": {"method": "r²SCAN+U", "program": "dft", "energy_above_hull_meV_per_atom": 0}, "notes_on_the_results": {"notes": ["By their coarse meshes of k-points, the list's energies can be several meV off.", "The crystal's relaxation moved far from the starting structure.", "The crystal's relaxation began in space group P2_13 with 76 atoms in the primitive cell, and didn't keep that symmetry.", "The magnetic order is undecided, since the lowest states are too close to rank with confidence. One of them has a net moment of 2.0 μB per formula unit, and the values are for another. Spins are parallel out to 4.56 Å, and opposed in all of the Fe1–Fe2 pairs at 4.88 Å and in all at 4.95 Å. The spins form (001) layers 2.6 Å apart, two up and two down.", "This is the lowest state found from 46 collinear starts. The list's distances and energies, per Fe, are from rougher runs with fewer k-points, on the structure relaxed from parallel spins. With the full k-points, and relaxed only where that promised a gain, this state lies 2.7 meV per Fe below parallel spins. Relaxing this order promised next to no gain, so its structure is the one to which the parallel start relaxed. The list leaves out further states, from −2.2 up.", "The electrons with a U may settle in several states, and the search for others didn't end, so a lower one may have been missed. The orbitals with a U have less symmetry than the starting structure, and the atoms were free to follow. A run that starts from free atoms' orbitals, with high parallel spins, ends instead in another insulating state. That lies 3 meV per atom above the lowest state that a search of the orbitals finds, with both on a starting guess that a learned potential had relaxed and DFT hadn't."]}}